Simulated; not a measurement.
{"formula": "CuCoGeS4", "space_group": "Imma", "property": "phonon spectrum", "method": {"name": "harmonic phonons by finite displacements in r²SCAN", "program": "The DFT code for the forces and phonopy 4.13 for the interpolation, with our own scripts for the force constants and sums", "known_error": "In our tests of r²SCAN on insulators without moments, the highest optical frequency at Γ, without any longitudinal shift, was typically 1.3% from the measured one (91 crystals) and the entropy at 298 K 1.2% (62), with nine in ten within about 6 and 4%, but one soft polar mode was 30% too low."}, "notes": ["The force constants are from frozen waves at 5 distinct wavevectors, on a superlattice that is at least 13 Å across.", "The LO–TO splitting is from Born charges and ε∞ found by perturbation theory with r²SCAN.", "The sums over the modes are given whether or not the crystal survives to each temperature, and leave out anharmonicity and thermal expansion.", "An instability between the calculated wavevectors could be missed, as could a weak one to a uniform strain.", "The Debye temperature is that of a Debye spectrum with the same mean frequency, and can lie far from the usual one, which rests on the sound waves.", "The dispersion's lines are in the reciprocal axes of the conventional cell, and run from Γ up to the wave that doubles the primitive cell. A point with * is interpolated, which is least sure for the lowest branches, and can make a real mode imaginary. At ζ = 0 the longitudinal modes have their shift for that direction.", "Wavevectors q are in the reciprocal axes of the conventional cell.", "The remaining notes are on the crystal's structure and ground state.", "r²SCAN puts Cu's and Ag's filled d levels too high, so such a compound's gap is typically 0.6 to 1.1 eV too narrow, and can close."], "values": {"has_imaginary_modes": false, "highest_frequency_cm-1": 418, "optical_frequencies_at_gamma_cm-1": [107, 113, 117, 122, 123, 125, 129, 139, 149, 195, 206, 221, 236, 238, 241, 263, 264, 265, 273, 286, 288, 291, 301, 307, 314, 324, 325, 327, 332, 334, 338, 355, 361, 361, 374, 376, 381, 417, 417], "frequencies_at_zone_boundary_cm-1": {"q = (1/2, 0, 1/2)": [73, 80, 101, 105, 107, 120, 125, 131, 134, 140, 171, 187, 188, 197, 206, 215, 217, 249, 252, 262, 283, 289, 290, 291, 304, 306, 307, 314, 321, 322, 324, 331, 334, 344, 353, 355, 359, 361, 373, 392, 399, 409], "q = (0, 1/2, 1/2)": [74, 79, 96, 100, 123, 128, 128, 129, 139, 160, 162, 163, 188, 191, 210, 226, 226, 260, 269, 273, 276, 285, 298, 299, 301, 302, 304, 306, 310, 324, 325, 329, 333, 336, 344, 348, 355, 362, 367, 393, 406, 411], "q = (0, 0, 1)": [89, 98, 102, 118, 123, 123, 127, 133, 138, 165, 169, 172, 188, 190, 205, 217, 219, 255, 262, 267, 276, 289, 305, 307, 308, 309, 309, 314, 315, 315, 324, 327, 329, 329, 348, 356, 357, 359, 366, 387, 399, 401], "q = (1/2, 1/2, 0)": [96, 96, 107, 107, 125, 125, 131, 131, 162, 162, 165, 165, 190, 190, 199, 199, 234, 234, 273, 273, 279, 279, 294, 294, 307, 307, 312, 312, 323, 323, 323, 323, 329, 329, 348, 348, 366, 366, 379, 379, 400, 400]}, "dispersion_cm-1": {"(ζ, 0, 0)": {"ζ = 0": [0, 0, 0, 107, 113, 117, 122, 123, 125, 129, 139, 152, 195, 206, 221, 236, 238, 245, 263, 264, 265, 273, 286, 288, 291, 301, 307, 314, 324, 327, 327, 332, 333, 340, 355, 361, 361, 376, 378, 381, 417, 417], "ζ = 1/2*": [69, 92, 101, 111, 114, 119, 126, 126, 139, 143, 150, 189, 189, 195, 199, 211, 231, 248, 253, 267, 283, 286, 287, 291, 293, 307, 310, 318, 318, 327, 328, 332, 336, 337, 351, 359, 362, 366, 367, 391, 403, 404], "ζ = 1": [89, 98, 102, 118, 123, 123, 127, 133, 138, 165, 169, 172, 188, 190, 205, 217, 219, 255, 262, 267, 276, 289, 305, 307, 308, 309, 309, 314, 315, 315, 324, 327, 329, 329, 348, 356, 357, 359, 366, 387, 399, 401]}, "(0, ζ, 0)": {"ζ = 0": [0, 0, 0, 107, 117, 121, 122, 123, 125, 129, 139, 149, 195, 206, 232, 236, 238, 241, 263, 264, 265, 283, 286, 288, 291, 301, 307, 314, 324, 325, 327, 333, 337, 338, 355, 361, 361, 374, 378, 381, 417, 417], "ζ = 1/2*": [69, 86, 97, 120, 120, 123, 135, 139, 144, 147, 147, 159, 168, 212, 220, 221, 224, 262, 268, 274, 277, 280, 289, 296, 299, 305, 310, 312, 318, 319, 320, 329, 330, 336, 344, 352, 354, 356, 378, 386, 407, 409], "ζ = 1": [89, 98, 102, 118, 123, 123, 127, 133, 138, 165, 169, 172, 188, 190, 205, 217, 219, 255, 262, 267, 276, 289, 305, 307, 308, 309, 309, 314, 315, 315, 324, 327, 329, 329, 348, 356, 357, 359, 366, 387, 399, 401]}, "(0, 0, ζ)": {"ζ = 0": [0, 0, 0, 107, 113, 117, 122, 123, 125, 129, 139, 149, 199, 206, 221, 238, 241, 241, 263, 264, 265, 273, 286, 288, 299, 301, 307, 314, 325, 325, 327, 332, 334, 338, 355, 361, 361, 374, 376, 382, 417, 417], "ζ = 1/2*": [62, 66, 100, 106, 113, 121, 122, 122, 138, 139, 143, 155, 194, 205, 211, 228, 237, 249, 260, 267, 281, 284, 284, 298, 298, 303, 311, 319, 321, 323, 324, 327, 330, 335, 352, 355, 356, 368, 376, 380, 408, 414], "ζ = 1": [89, 98, 102, 118, 123, 123, 127, 133, 138, 165, 169, 172, 188, 190, 205, 217, 219, 255, 262, 267, 276, 289, 305, 307, 308, 309, 309, 314, 315, 315, 324, 327, 329, 329, 348, 356, 357, 359, 366, 387, 399, 401]}}, "density_of_states": {"bin_width_cm-1": 25, "percent_of_modes": [0, 0, 1, 4, 9, 9, 5, 5, 5, 4, 7, 10, 14, 10, 10, 4, 4]}, "mean_frequency_cm-1": 253, "mean_frequency_by_element_cm-1": {"Cu": 138, "Co": 257, "Ge": 186, "S": 298}, "debye_temperature_of_the_mean_frequency_K": 486, "widest_gap_cm-1": 0, "zero_point_energy_meV_per_atom": 47.1, "vibrational_free_energy_meV_per_atom": {"50 K": 47, "100 K": 45, "200 K": 34, "298 K": 13, "600 K": -90, "1000 K": -284}, "vibrational_entropy_J_per_K_mol_atoms": {"50 K": 1.3, "100 K": 5.7, "200 K": 15.9, "298 K": 24.0, "600 K": 40.2, "1000 K": 52.7}, "isochoric_heat_capacity_J_per_K_mol_atoms": {"50 K": 3.3, "100 K": 10.2, "200 K": 18.7, "298 K": 21.8, "600 K": 24.1, "1000 K": 24.6}, "isochoric_specific_heat_at_298_K_J_per_g_K": 0.471, "mean_on_site_force_constant_N_per_m": {"Cu": 83, "Co": 253, "Ge": 176, "S": 179}, "rms_displacement_along_one_axis_at_298_K_Å": {"Cu": 0.091, "Co": 0.062, "Ge": 0.074, "S": 0.07}, "rms_displacement_along_one_axis_at_0_K_Å": {"Cu": 0.046, "Co": 0.036, "Ge": 0.039, "S": 0.045}, "rms_displacement_by_axis_at_298_K_Å": {"Cu": {"a": 0.091, "b": 0.093, "c": 0.091}, "Co": {"a": 0.062, "b": 0.063, "c": 0.06}, "Ge": {"a": 0.081, "b": 0.072, "c": 0.07}, "S": {"a": 0.07, "b": 0.072, "c": 0.069}}}, "structure": {"cell": {"a": 6.868, "b": 6.904, "c": 9.647}, "sites": [["Cu", "4e", 0, 0.25, 0.6311], ["Co", "4c", 0.25, 0.25, 0.25], ["Ge", "4a", 0, 0, 0], ["S", "8h", 0, 0.0291, 0.2451], ["S", "8i", 0.2424, 0.25, 0.0147]], "relaxed_in": "r²SCAN", "starting_structure": "a calculated one from the Alexandria database"}, "ground_state": {"method": "r²SCAN", "program": "dft", "energy_above_hull_meV_per_atom": 0, "magnetic_order": "none"}, "notes_on_the_results": {"notes": ["The optical frequencies at Γ are without the shift of the longitudinal modes, which takes none above the highest.", "The zone's boundary is listed only where a wave doubles the cell. The softest mode there has 46% of its kinetic energy on Ge, 30% on S and 18% on Cu, and moves the atoms mostly along b. Ge moves furthest.", "The spectrum has no gap wider than 6 cm⁻¹."]}, "run_times": {"this_property": ["r²SCAN single point (14 atoms, 6×6×6 k-mesh): 58 s on 4 vCPUs (Intel Xeon).", "r²SCAN single point, 64 runs: from 21 s (14 atoms, 6×6×6 k-mesh) to 1.9 min (28 atoms, 108 k-points) on 16 vCPUs (Intel Xeon), summing to 67 min.", "r²SCAN DFPT permittivity and Born charges with their ground state (14 atoms, 192 k-points, further k-points of its own for the field's response): 2.8 min on 16 vCPUs (Intel Xeon).", "phonopy, phonon spectrum and thermal properties from given force constants (14 atoms): 20 s on 4 vCPUs (Intel Xeon).", "phonopy, phonon density of states from given force constants (14 atoms): 11 s on 4 vCPUs (Intel Xeon).", "phonopy, phonon dispersion from given force constants (14 atoms): 2 s on 4 vCPUs (Intel Xeon).", "Together these used 19 vCPU-hours."]}}